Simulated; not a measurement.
{"reaction": "[Sn(H₂O)₅]²⁺ + C₂O₄²⁻ ⇌ [Sn(C₂O₄)(H₂O)₂] + 3 H₂O", "what": "Binding of C₂O₄²⁻, to give Sn(II) with 1 × oxalate, at a net charge of 0", "ligand": {"name": "oxalate", "as_a_neutral_molecule": "C₂H₂O₄", "SMILES_without_its_movable_protons,_and_with_its_donors_numbered": "[O-:1]C(=[O:2])C([O-:3])=[O:4]"}, "about": "An equilibrium in water at 25 °C and infinite dilution, of the sort that decides what wet etches, cleans and polishes dissolve and keep in solution. A complex here has one central atom, and is given in its lowest form found, with whatever number of bound waters that has. Ions and ligands are crossed to fill series, so many of these species would really precipitate, polymerise or react further, or form too slowly to be seen, and none of that is considered.", "series": ["Binding of C₂O₄²⁻, to give M(II) with 1 × oxalate, at a net charge of 0", "Binding of L, with a charge of −2, to give Sn(II) with 1 × L, at a net charge of 0", "Binding of C₂O₄²⁻, to give Sn(II) with n × oxalate, at a net charge of +2 − 2n"], "method": {"solvent": "There are two models of the water, both inside a continuum. The fuller one gives each solute 12 explicit outer waters, beyond any that are bound to its centre. The other has no outer waters. The continuum has no hydrogen bonds, and hydrates small or highly charged ions too weakly, so without outer waters a reaction that neutralises charge is often too favourable by many powers of ten.", "structures": "The learned potential OrbMol-v2, with a cheap continuum and corrections from DFT, searched the number of bound waters, the donors, the protons' places, the shape and the conformation. The lowest forms were then relaxed in B3LYP-D4 by PySCF, in C-PCM water with SMD's radii, with def2-SVP on H to F, def2-TZVP on heavier atoms (less the main groups' f functions), and diffuse functions on N, chalcogens and halogens. They were ranked by their free energy in ωB97M-V, the main method, less 8 kJ/mol for each bound water, which is our estimate of its gain from outer waters. The lowest was given outer waters, as were any close second and any likely form with one or two more bound waters, which may last only among outer ones. The lowest of those was then taken, by that method and the potential's vibrations, or by DFT's own where those were in doubt. It's used in every method. The model with no outer waters uses the form from which that cluster was begun, which needn't be its own lowest. Except under its clusters, a species is described below as it is with no outer waters.", "outer_waters": "The learned potential searched about 250 arrangements of the outer waters on that form, and B3LYP-D4 relaxed the whole of the likeliest cluster in which the solute keeps its protons and ligands. Its vibrations are from one-sided differences of DFT's forces, less the potential's estimate of their anharmonic error. A solute X has the chemical potential of X(H₂O)₁₂, less that of (H₂O)₁₂ at a twelfth of the liquid's concentration. One minimum so stands for the liquid's many arrangements. Bound waters may come off as it relaxes, which leaves more than 12 outer ones, and those further ones are subtracted at water's own chemical potential. The solute's conformation isn't searched again among the waters, so it may keep an inner hydrogen bond that they would really open. A free ligand, or an ion with only water's ligands, usually has the mean of two or three independent searches. Any CCSD(T) value with outer waters is ωB97M-V's, plus what CCSD(T) changes in the reaction without them, in which each proton is for this counted as H₃O⁺ less H₂O. There is none if a species has another form among the waters.", "free_energies": "All methods share the terms for nuclear motion: a rigid rotor with B3LYP-D4's unscaled harmonic vibrations, from differences of its forces, with Grimme's free-rotor entropy for modes under about 100 cm⁻¹. Small imaginary wavenumbers, which waters' nearly free turns often give, count as real. The terms include the spin's multiplicity and the symmetry number, which for a complex and its clusters is that of its donors on the nearest ideal polyhedron, halved if it's chiral and its ligand isn't. A linear complex has the whole molecule's, if that is larger. Other forms, conformers and orbital degeneracy aren't counted. Solutes are at 1 mol/L, and water is the pure liquid.", "further_searches": "The outer waters of [Sn(H₂O)₅]²⁺ were searched three more times than usual, since its first result was in doubt, and it has the mean of the clusters that are given below.", "energies": "Final energies are single points by PySCF, in the def2-TZVPD basis with density fitting, in SMD's continuum of water at 25 °C, with SMD18's radii for Br and I and at least 2 Å for each metal. Elements past Kr have def2's scalar-relativistic core potentials, and there is no other relativity, no spin–orbit coupling and no counterpoise correction. The second continuum is C-PCM, with 1.2 times the van der Waals radii (1.32 Å for H, and at least 2.4 Å for metals) and no surface tensions. The values in a vacuum are on the same structures. There most ions with two or more negative charges don't bind their last electrons, which only the basis holds in. CCSD(T) is a composite estimate of its basis limit in a vacuum, with ωB97M-V's solvation energy added: Hartree–Fock in quadruple zeta, MP2's correlation extrapolated from triple and quadruple zeta (both by PySCF), and Psi4's DLPNO-CCSD(T) less its local MP2 in triple zeta, with its normal cut-offs, but for a tight one on pairs and looser ones on triples. The bases are jun-cc-pV(n+d)Z for H, B to F and Al to Cl, cc-pwCVnZ for the d block, and aug-cc-pwCVnZ less its highest diffuse shell for the heavier p block, with core potentials from Cu on. The d block's outer cores and the heavier p block's d shells are correlated, and other cores are frozen. On 14 small reactions of ours, the local approximation was 0.014 eV (0.6% of their mean size) from canonical CCSD(T) on average, and at most 0.04 eV (3%), and bound every complex a little too weakly.", "water": "With outer waters, a water molecule's chemical potential is the step from (H₂O)₁₂ to (H₂O)₁₃, by the means of about 16 searches of each. Without them, it's that of one molecule in the continuum, at 55.34 mol/L.", "properties": "Charges, spins and Wiberg's bond orders are of ωB97M-V's orbitals in SMD, in intrinsic atomic orbitals that are built on the free atoms' Hartree–Fock orbitals. The frontier levels are that calculation's too, where the lowest empty one is often a diffuse state, and the dipole is about the centre of mass.", "tests": "Of 464 species that were searched again with twice the starts, 13 came out over 14 kJ/mol lower with outer waters, which is 2.5 powers of ten in a constant, and 13 as much higher. The largest fall was 25 kJ/mol. Of 925 searches of outer waters on ions that had several, 1 ended over 25 kJ/mol above their middle one, or the lower of two. Such a stray is left out, but wouldn't be noticed in a complex with a ligand, which nearly always has only one. In 189 reactions with no outer waters, ωB97M-V/def2-QZVPPD was 2.9 kJ/mol from the main method on average (4.2% of their free energies' mean size). In 189 reactions with no outer waters, ωB97M-V by Psi4 was 0.9 kJ/mol from the main method on average (1.3% of their free energies' mean size).", "runs": "The runs below include those on rival forms, whose warnings needn't apply to the forms that are used."}, "results": [{"model": "with 12 outer waters", "equation": "[Sn(H₂O)₅]²⁺ + C₂O₄²⁻ ⇌ [Sn(C₂O₄)(H₂O)₂] + 3 H₂O", "known_error": "Against 553 binding constants that were measured, or follow from measured constants, ωB97M-V's values with 12 outer waters were 2.5 powers of ten off on average (50% of their mean size), with a mean error of +1.8. The other methods' average misses were: PBE0-D3(BJ) 3.3, r²SCAN-D4 2.9, CCSD(T) 2.5 (on 131). Between like-charged cases that differ only in the ion or the ligand, the 2741 changes were off by 67% of their measured mean size, and 92% of the 1754 of a power of ten or more had the right sign. Within one oxidation state, the 2708 changes were off by 67% of their measured mean size, and 92% of the 1736 of a power of ten or more had the right sign. The check of ωB97M-V, whose marks were 2 powers of ten, 50% and 85%, was missed. For the 172 with a ligand that we class, like this one, as binding by two donors, the mean error was +2.3, with a standard deviation of 1.8. For the 77 with this case's charges, the mean error was +2.1, with a standard deviation of 2.1. For the 15 with this ion, the mean error was +0.1, with a standard deviation of 3.9. For the 9 with this ligand, the mean error was +1.9, with a standard deviation of 1.5.", "scatter": "Independent searches of one solute's outer waters scatter by about 6 kJ/mol, which here is a standard deviation of about 1.3 in the value.", "log₁₀ K of binding": {"ωB97M-V": 8.4, "PBE0-D3(BJ)": 9.2, "r²SCAN-D4": 8.2, "CCSD(T)": 12.0}, "agreement": "The 4 methods agree in sign, and span 3.8, or 45% of ωB97M-V's value. They share the structures and the model of the water, whose errors aren't in that spread."}, {"model": "with no outer waters", "equation": "[Sn(H₂O)₅]²⁺ + C₂O₄²⁻ ⇌ [Sn(C₂O₄)(H₂O)₂] + 3 H₂O", "known_error": "Against 553 binding constants that were measured, or follow from measured constants, ωB97M-V's values with no outer waters were 9.3 powers of ten off on average (185% of their mean size), with a mean error of +9.3. The other methods' average misses were: PBE0-D3(BJ) 10.0, r²SCAN-D4 10.1, LC-ωPBE-D3(BJ) 10.4, CCSD(T) 9.1 (on 188). Between like-charged cases that differ only in the ion or the ligand, the 2741 changes were off by 121% of their measured mean size, and 93% of the 1754 of a power of ten or more had the right sign. Within one oxidation state, the 2708 changes were off by 120% of their measured mean size, and 93% of the 1736 of a power of ten or more had the right sign. The check of ωB97M-V, whose marks were 2 powers of ten, 50% and 85%, was missed. For the 172 with a ligand that we class, like this one, as binding by two donors, the mean error was +9.8, with a standard deviation of 4.6. For the 77 with this case's charges, the mean error was +10.2, with a standard deviation of 3.4. For the 15 with this ion, the mean error was +10.8, with a standard deviation of 7.8. For the 9 with this ligand, the mean error was +8.8, with a standard deviation of 1.9.", "log₁₀ K of binding": {"ωB97M-V": 21.3, "PBE0-D3(BJ)": 20.9, "r²SCAN-D4": 20.8, "LC-ωPBE-D3(BJ)": 22.5, "CCSD(T)": 24.8}, "agreement": "The 5 methods agree in sign, and span 4.0, or 19% of ωB97M-V's value. They share the structures and the model of the water, whose errors aren't in that spread.", "in_another_continuum": {"ωB97M-V in C-PCM": 29.7}}], "free_energy's_parts_kJ_per_mol": {"ωB97M-V energy in a vacuum": -1652.8, "ωB97M-V SMD solvation": 1566.2, "B3LYP-D4 nuclear motion, with spin and symmetry": -35.2, "total with no outer waters": -121.7, "ωB97M-V change to the model with outer waters": 73.6, "total with 12 outer waters": -48.1}, "species": [{"species": "[Sn(H₂O)₅]²⁺", "spin": "singlet", "coordination_number": 5, "shape": "irregular, and nearest to square pyramidal", "bonds_to_the_centre": [{"donor": "H₂O", "B3LYP-D4_lengths_Å": [2.319, 2.481, 2.482, 2.491, 2.507], "ωB97M-V_bond_orders": [0.33, 0.26, 0.25, 0.25, 0.25]}], "ωB97M-V_charges_e": {"Sn": 1.26, "H₂O, on average": 0.15}, "most_positive_proton": {"on": "O", "ωB97M-V_charge_e": 0.44, "B3LYP-D4_bond_length_Å": 0.973}, "ωB97M-V_levels_eV": {"highest filled": -10.221, "lowest empty": 0.489}, "ωB97M-V_dipole_D": 5.11, "ωB97M-V_SMD_solvation_energy_kJ_per_mol": -917.5, "CCSD_T1_diagnostic": 0.0118, "B3LYP-D4_zero_point_energy_kJ_per_mol": 315.7, "symmetry_number": 4, "searched": {"relaxations by the learned potential": 264, "constitutions ranked by DFT": 10, "forms that DFT began to relax": 6}, "other_forms": [{"form": "[Sn(H₂O)₆]²⁺", "spin": "singlet", "shape": "pentagonal pyramidal", "donors": {"H₂O": 6}, "free_energy_above_it_with_no_outer_waters_kJ_per_mol": {"ωB97M-V": 6.6, "PBE0-D3(BJ)": 8.4, "r²SCAN-D4": 5.4, "LC-ωPBE-D3(BJ)": 10.0}}, {"form": "[Sn(H₂O)₄]²⁺", "spin": "singlet", "shape": "seesaw", "donors": {"H₂O": 4}, "free_energy_above_it_with_no_outer_waters_kJ_per_mol": {"ωB97M-V": 3.4, "PBE0-D3(BJ)": 4.0, "r²SCAN-D4": 6.8, "LC-ωPBE-D3(BJ)": -0.4}}], "forms_compared_with_outer_waters": {"about": "Each is from its own search, and as DFT left it. Their free energies are by ωB97M-V and the learned potential's vibrations, and are unsure by about 10 kJ/mol. ", "forms": [{"form": "[Sn(H₂O)₅]²⁺", "spin": "singlet", "shape": "square pyramidal", "donors": {"H₂O": 5}, "free_energy_kJ_per_mol": 0}, {"form": "[Sn(H₂O)₆]²⁺", "spin": "singlet", "shape": "pentagonal pyramidal", "donors": {"H₂O": 6}}]}, "its_clusters_with_outer_waters": [{"hydrogen_bonds_given_to_the_outer_waters": 8, "hydrogen_bonds_taken_from_them": 2, "ωB97M-V_charge_on_them_e": 0.56, "B3LYP-D4_bonds_to_the_centre_Å": {"H₂O": [2.218, 2.295, 2.387, 2.653, 2.821]}, "ωB97M-V_chemical_potential_less_that_with_no_outer_waters_kJ_per_mol": -32.2}, {"hydrogen_bonds_given_to_the_outer_waters": 9, "hydrogen_bonds_taken_from_them": 3, "ωB97M-V_charge_on_them_e": 0.55, "B3LYP-D4_bonds_to_the_centre_Å": {"H₂O": [2.281, 2.332, 2.442, 2.587, 2.758]}, "ωB97M-V_chemical_potential_less_that_with_no_outer_waters_kJ_per_mol": -6.0}, {"hydrogen_bonds_given_to_the_outer_waters": 9, "hydrogen_bonds_taken_from_them": 2, "ωB97M-V_charge_on_them_e": 0.58, "B3LYP-D4_bonds_to_the_centre_Å": {"H₂O": [2.224, 2.322, 2.39, 2.698, 2.752]}, "ωB97M-V_chemical_potential_less_that_with_no_outer_waters_kJ_per_mol": -17.1}, {"hydrogen_bonds_given_to_the_outer_waters": 10, "hydrogen_bonds_taken_from_them": 2, "ωB97M-V_charge_on_them_e": 0.6, "B3LYP-D4_bonds_to_the_centre_Å": {"H₂O": [2.259, 2.321, 2.441, 2.565, 2.777]}, "ωB97M-V_chemical_potential_less_that_with_no_outer_waters_kJ_per_mol": -20.9}, {"hydrogen_bonds_given_to_the_outer_waters": 10, "hydrogen_bonds_taken_from_them": 2, "ωB97M-V_charge_on_them_e": 0.63, "B3LYP-D4_bonds_to_the_centre_Å": {"H₂O": [2.229, 2.364, 2.514, 2.525, 2.742]}, "ωB97M-V_chemical_potential_less_that_with_no_outer_waters_kJ_per_mol": -21.6}]}, {"species": "C₂O₄²⁻", "spin": "singlet", "ωB97M-V_most_negative_donor's_charge_e": -0.78, "ωB97M-V_levels_eV": {"highest filled": -8.676, "lowest empty": 1.176}, "ωB97M-V_dipole_D": 0.0, "ωB97M-V_SMD_solvation_energy_kJ_per_mol": -932.7, "CCSD_T1_diagnostic": 0.0196, "B3LYP-D4_zero_point_energy_kJ_per_mol": 61.3, "symmetry_number": 4, "searched": {"relaxations by the learned potential": 176, "constitutions ranked by DFT": 1, "forms that DFT began to relax": 2}, "its_clusters_with_outer_waters": [{"hydrogen_bonds_given_to_the_outer_waters": 0, "hydrogen_bonds_taken_from_them": 8, "ωB97M-V_charge_on_them_e": -0.58, "ωB97M-V_chemical_potential_less_that_with_no_outer_waters_kJ_per_mol": -24.8}, {"hydrogen_bonds_given_to_the_outer_waters": 0, "hydrogen_bonds_taken_from_them": 8, "ωB97M-V_charge_on_them_e": -0.53, "ωB97M-V_chemical_potential_less_that_with_no_outer_waters_kJ_per_mol": -19.6}, {"hydrogen_bonds_given_to_the_outer_waters": 0, "hydrogen_bonds_taken_from_them": 8, "ωB97M-V_charge_on_them_e": -0.59, "ωB97M-V_chemical_potential_less_that_with_no_outer_waters_kJ_per_mol": -25.5}]}, {"species": "[Sn(C₂O₄)(H₂O)₂]", "spin": "singlet", "coordination_number": 4, "shape": "distorted seesaw", "opposite_each_other": ["H₂O and H₂O"], "bonds_to_the_centre": [{"donor": "carboxyl O of C₂O₄", "B3LYP-D4_lengths_Å": [2.194, 2.201], "ωB97M-V_bond_orders": [0.43, 0.42]}, {"donor": "H₂O", "B3LYP-D4_lengths_Å": [2.502, 2.513], "ωB97M-V_bond_orders": [0.24, 0.24]}], "ωB97M-V_charges_e": {"Sn": 1.21, "C₂O₄": -1.47, "H₂O, on average": 0.13}, "most_positive_proton": {"on": "O", "ωB97M-V_charge_e": 0.43, "B3LYP-D4_bond_length_Å": 0.972}, "ωB97M-V_levels_eV": {"highest filled": -10.072, "lowest empty": 0.564}, "ωB97M-V_dipole_D": 15.83, "ωB97M-V_SMD_solvation_energy_kJ_per_mol": -191.6, "CCSD_T1_diagnostic": 0.0166, "B3LYP-D4_zero_point_energy_kJ_per_mol": 191.6, "symmetry_number": 2, "searched": {"relaxations by the learned potential": 220, "constitutions ranked by DFT": 31, "forms that DFT began to relax": 9}, "other_forms": [{"form": "[Sn(C₂O₄)(H₂O)₃]", "spin": "singlet", "shape": "square pyramidal", "donors": {"carboxyl O of C₂O₄": 2, "H₂O": 3}, "free_energy_above_it_with_no_outer_waters_kJ_per_mol": {"ωB97M-V": 7.3, "PBE0-D3(BJ)": 8.4, "r²SCAN-D4": 4.8, "LC-ωPBE-D3(BJ)": 11.3}}, {"form": "[Sn(C₂O₄)(H₂O)]", "spin": "singlet", "shape": "trigonal pyramidal", "donors": {"carboxyl O of C₂O₄": 2, "H₂O": 1}, "free_energy_above_it_with_no_outer_waters_kJ_per_mol": {"ωB97M-V": 4.3, "PBE0-D3(BJ)": 3.0, "r²SCAN-D4": 6.0, "LC-ωPBE-D3(BJ)": 1.6}}], "B3LYP-D4_harmonic_wavenumbers_cm⁻¹": "31i 53 58 68 85 102 143 155 161 177 226 248 349 377 387 486 502 505 511 577 771 850 890 1283 1390 1572 1573 1687 1703 3736 3740 3817 3821", "B3LYP-D4_atoms_Å": "Sn 0.000 0.000 0.000; O 0.520 2.060 -0.573; C 0.333 2.981 0.312; O 0.569 4.175 0.151; C -0.243 2.485 1.686; O -0.449 3.296 2.584; O -0.462 1.216 1.767; O 2.248 0.115 1.092; O -2.307 0.816 -0.573; H 2.942 -0.350 0.595; H 2.577 1.024 1.201; H -2.612 0.517 -1.447; H -2.380 1.785 -0.595", "forms_compared_with_outer_waters": {"about": "Each is from its own search, and as DFT left it. Their free energies are by ωB97M-V and the learned potential's vibrations, and are unsure by about 10 kJ/mol. ", "forms": [{"form": "[Sn(C₂O₄)(H₂O)₂]", "spin": "singlet", "shape": "seesaw", "donors": {"carboxyl O of C₂O₄": 2, "H₂O": 2}, "free_energy_kJ_per_mol": 0}, {"form": "[Sn(C₂O₄)(H₂O)₃]", "spin": "singlet", "shape": "square pyramidal", "donors": {"carboxyl O of C₂O₄": 2, "H₂O": 3}, "free_energy_kJ_per_mol": 12}]}, "its_clusters_with_outer_waters": [{"hydrogen_bonds_given_to_the_outer_waters": 4, "hydrogen_bonds_taken_from_them": 4, "ωB97M-V_charge_on_them_e": 0.07, "B3LYP-D4_bonds_to_the_centre_Å": {"carboxyl O of C₂O₄": [2.218, 2.218], "H₂O": [2.418, 2.456]}, "ωB97M-V_chemical_potential_less_that_with_no_outer_waters_kJ_per_mol": 3.6}], "the_first_cluster's_B3LYP-D4_atoms_Å": "Sn 0.000 0.000 0.000; O 0.700 1.951 -0.789; C 0.374 3.004 -0.134; O 0.728 4.153 -0.409; C -0.550 2.768 1.107; O -1.026 3.736 1.700; O -0.747 1.536 1.415; O 1.885 0.286 1.487; O -2.086 0.761 -1.049; H 2.618 -0.366 1.371; H 2.334 1.191 1.485; H -2.184 0.328 -1.933; H -2.854 0.448 -0.501; O 0.933 -0.016 4.034; H 1.293 0.073 3.116; H 1.650 -0.407 4.555; O -1.419 -1.431 4.152; H -1.340 -2.216 3.588; H -0.537 -0.987 4.097; O -4.112 -0.057 0.584; H -4.243 -1.015 0.527; H -3.718 0.097 1.481; O -2.835 0.586 2.919; H -2.089 0.964 2.398; H -2.421 -0.182 3.384; O 2.200 4.129 3.487; H 1.492 3.631 3.966; H 1.747 4.796 2.924; O 0.404 2.591 4.920; H -0.543 2.759 4.703; H 0.574 1.670 4.618; O 4.101 -1.324 1.312; H 4.363 -1.666 0.442; H 4.128 -2.093 1.903; O 3.220 2.545 1.525; H 4.068 2.143 1.820; H 2.895 3.105 2.276; O -2.193 -0.418 -3.523; H -3.083 -0.530 -3.893; H -1.832 -1.318 -3.482; O 1.135 5.984 1.674; H 0.922 5.381 0.925; H 1.873 6.525 1.355; O 5.475 1.012 2.113; H 5.065 0.149 1.883; H 5.712 0.934 3.050; O -2.235 3.114 4.132; H -2.594 2.225 3.934; H -1.886 3.406 3.259"}], "run_times": ["a search by a learned potential (OrbMol-v2, with a cheap continuum), with single points by B3LYP-D4 in C-PCM water in PySCF, 3 runs (3 to 19 atoms): 18 to 232 s each on 8 vCPUs (AMD EPYC).", "relaxation of the likeliest forms by B3LYP-D4 in C-PCM water, in PySCF, 3 runs (13 to 19 atoms): 118 to 641 s each on 8 vCPUs (AMD EPYC).", "a search by a learned potential (OrbMol-v2, with a cheap continuum), with single points and forces by B3LYP-D4 in C-PCM water in PySCF (19 atoms): 189 s on 8 vCPUs (AMD EPYC).", "relaxation of the likeliest forms by B3LYP-D4 in C-PCM water, in PySCF, 2 runs (3 to 6 atoms): 17 to 27 s each on 4 vCPUs (AMD EPYC).", "vibrations by B3LYP-D4 in C-PCM water, in PySCF, 4 runs (3 to 13 atoms): 5 to 442 s each on 4 vCPUs (AMD EPYC, Intel Xeon).", "def2-TZVPD single points in PySCF, in four functionals in SMD water, and in ωB97M-V also in C-PCM and a vacuum, 10 runs (3 to 19 atoms): 11 to 374 s each on 4 vCPUs (AMD EPYC, Intel Xeon).", "vibrations by B3LYP-D4 in C-PCM water, in PySCF, 4 runs (13 to 19 atoms): 151 to 443 s each on 16 vCPUs (AMD EPYC).", "a search of outer waters by a learned potential (OrbMol-v2, with a cheap continuum), 12 runs (42 to 55 atoms): 415 to 1,226 s each on 32 vCPUs (AMD EPYC, Intel Xeon).", "relaxation with outer waters by B3LYP-D4 in C-PCM water, in PySCF, 12 runs (42 to 55 atoms): 406 to 2,362 s each on 16 vCPUs (AMD EPYC, Intel Xeon).", "def2-TZVPD single points in PySCF, in three functionals in SMD water, 11 runs (42 to 55 atoms): 539 to 1,086 s each on 16 vCPUs (AMD EPYC, Intel Xeon).", "vibrations with outer waters by B3LYP-D4 in C-PCM water, in PySCF, 15 runs (42 to 52 atoms): 1,207 to 1,856 s each on 32 vCPUs (AMD EPYC, Intel Xeon).", "a search by a learned potential (OrbMol-v2, with a cheap continuum), with single points and forces by B3LYP-D4 in C-PCM water in PySCF (19 atoms): 298 s on 16 vCPUs (AMD EPYC).", "def2-TZVPD single points in PySCF, in three functionals in SMD water (52 atoms): 1,200 s on 32 vCPUs (AMD EPYC)."]}